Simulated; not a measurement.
{"series": "one dangling bond's passivants (at H152, a dangling bond on N, backed by two Si and one Ga) in a stack of Si₃N₄ on the polar faces of GaN, by the passivant", "what_changes": "the passivant", "about": "These values are gathered from the members' own records, and the series may have further members that aren't given here. A pair of members is compared in the methods that have both. The methods disagree on it if two put it in opposite orders, each by more than any stated margin, and it's otherwise too close to tell if one is within that margin. Signs are counted likewise. A percentage is null where the mean size is within the margin. Agreement between methods doesn't show that they're right.", "quantities": [{"quantity": "the binding energy against the free atoms or radicals, in eV, with the Fermi level at mid-gap in GaN", "methods_and_checks": ["Plane-wave PAW DFT, with waves that fade out about a cutoff of 510 eV and end at 561, the one k-point (¼, ¼, ¼) and 0.01 eV of Gaussian smearing. The meta-GGA r²SCAN and the screened hybrid HSE06 each relaxed all the atoms, at a fixed lattice. The learned potential PET-MAD proposed the forms. Each defect is in its lowest held charge, and a group such as OH is whole unless a note says otherwise. A layer's band edges are calculated apart, in the same functional on a k-mesh, and lined up by the potential at its inner atoms. They are the bulk material's, and lack a thin layer's confinement, though a monolayer's are those of the lone sheet. A crystal's have r²SCAN's shift from spin–orbit coupling, which nothing else has, and a glass's lie in the tails of its bands. Against 10 measured activation energies of H₂'s reaction with dangling bonds and of the H's loss, with zero-point terms, HSE06 was 0.35 eV off on average (16% of their size). That missed our marks, but beat predicting no change between like cases. The others' mean misses were: HISS 0.36 eV (17%), r²SCAN 0.39 eV (18%). At the Si and Ge of a channel, its barriers counted from H₂ in the gas were on average 0.33 eV too low (21%), and its energies to free an H atom 0.48 eV too high (18%). Some of the measured barriers count from H₂ dissolved in the oxide, which could move that first error by 0.1 eV (6%) either way. Those are all in Si, SiGe, SiC or SiO₂, and no other material's, passivant's or step's energy was checked. r²SCAN's anharmonic X–H stretches were on average 2.6% from 12 measured ones, some of them on free surfaces. That failed our check, as it did no better between like cases than predicting no change. Against 10 measured levels of dangling bonds at Si and SiC under SiO₂, HSE06 was 0.58 eV off on average (28% of the gap). That failed our check, as it did no better between like cases than predicting no change. On Si its +1/0 levels were on average 0.31 eV too low (28%), and its 0/−1 levels 0.13 eV too high (12%). On SiC those of a C adatom over a second-layer C, which may not be the measured centre, were 2.01 eV too high (62%). On the hollow site, which was tried afterwards, its +1/0 level was 0.43 eV too low (13%), and its 0/−1 level 0.92 eV too high (28%). Against 46 measured levels of main-group defects in bulk crystals, placed in the middle of such stacks' channels, HSE06 gave a value for 43, and was 0.13 eV off on average (7% of the gap). That missed our marks, but beat predicting no change between like cases. Against 24 measured levels of transition metals placed likewise, HSE06 was 0.18 eV off on average (13% of the gap). That passed our check. Against 9 measured levels in insulators, which are less surely assigned, HSE06 gave a value for 7, and was 0.54 eV off on average (8% of the insulator's calculated gap), mostly too low. That missed our marks, but beat predicting no change between like cases. Against 36 measured valence offsets at insulators, HSE06 was 0.73 eV off on average (36% of their size), mostly too low. That missed our marks, but beat predicting no change between like cases. HSE06's isotropic hyperfine couplings were a median of 22% from 9 measured ones. That missed our marks, but beat predicting no change between like cases. For Si₃N₄ on the polar faces of GaN, the HSE06 barrier for holes from amorphous Si₃N₄ into GaN, at its (0001) face, is 0.10 eV (23%) over the median of 4 laboratories' measurements, which span 1.6 eV. For Si₃N₄ on the polar faces of GaN, the HSE06 barrier for holes from GaN into amorphous Si₃N₄, at its (000-1) face, is 0.51 eV (11% of the latter layer's calculated gap) under the median of 2 laboratories' measurements. At the nitride's K centre (a dangling bond on Si with three N behind it), HSE06 had the neutral's spin on that Si, as measured, at 6 of 6 sites, and the measured negative U at 2 of 6 sites (with no value at 1). The mean of its two levels was 1.22 eV too low (27% of the gap). This is no independent check. "], "members": [{"member": "F", "note": "At mid-gap HSE06 has the charge −1 when bare, and −1 with the passivant. The stack was built round an H atom at this site, so a larger passivant may have less room than one that was there as the insulator grew. In HSE06's charge −1 the passivant has left the defect's own atoms, and bonds to Ga137. In HSE06's charge −2 the passivant has left the defect's own atoms, and bonds to Ga137. With the passivant: In HSE06's charge −1 and −2 every held start rebonded, so that the defect left the site at which it was made, or spread into the glass. A level to a charge that stayed includes that rearrangement, which needn't be undone when the carrier returns. With the passivant: In r²SCAN charge 0 lies 0.74 eV lower, by its relaxation alone, once the defect has moved to a site nearby, which isn't counted here. With the passivant: In HSE06's charge 0, −1 and −2 one of the stack's own H atoms has left its bond (N185–H186), which makes another defect. Its energy and levels include that reaction. ", "r²SCAN": 2.54}, {"member": "H", "note": "At mid-gap HSE06 has the charge −1 when bare, and 0 with the passivant. At the valence edge the capped site is only metastable, as HSE06 puts it 2.83 eV over the bare defect and a separate proton. The energies given are the capped site's, and no form with the H as a proton beside the bare defect is counted.", "HSE06": 4.13, "HISS": 4.22, "r²SCAN": 3.99}]}, {"quantity": "the energy that passivation takes up, in eV, with atoms exchanged with their elements and the Fermi level at mid-gap in GaN", "methods_and_checks": ["Plane-wave PAW DFT, with waves that fade out about a cutoff of 510 eV and end at 561, the one k-point (¼, ¼, ¼) and 0.01 eV of Gaussian smearing. The meta-GGA r²SCAN and the screened hybrid HSE06 each relaxed all the atoms, at a fixed lattice. The learned potential PET-MAD proposed the forms. Each defect is in its lowest held charge, and a group such as OH is whole unless a note says otherwise. A layer's band edges are calculated apart, in the same functional on a k-mesh, and lined up by the potential at its inner atoms. They are the bulk material's, and lack a thin layer's confinement, though a monolayer's are those of the lone sheet. A crystal's have r²SCAN's shift from spin–orbit coupling, which nothing else has, and a glass's lie in the tails of its bands. Against 10 measured activation energies of H₂'s reaction with dangling bonds and of the H's loss, with zero-point terms, HSE06 was 0.35 eV off on average (16% of their size). That missed our marks, but beat predicting no change between like cases. The others' mean misses were: HISS 0.36 eV (17%), r²SCAN 0.39 eV (18%). At the Si and Ge of a channel, its barriers counted from H₂ in the gas were on average 0.33 eV too low (21%), and its energies to free an H atom 0.48 eV too high (18%). Some of the measured barriers count from H₂ dissolved in the oxide, which could move that first error by 0.1 eV (6%) either way. Those are all in Si, SiGe, SiC or SiO₂, and no other material's, passivant's or step's energy was checked. r²SCAN's anharmonic X–H stretches were on average 2.6% from 12 measured ones, some of them on free surfaces. That failed our check, as it did no better between like cases than predicting no change. Against 10 measured levels of dangling bonds at Si and SiC under SiO₂, HSE06 was 0.58 eV off on average (28% of the gap). That failed our check, as it did no better between like cases than predicting no change. On Si its +1/0 levels were on average 0.31 eV too low (28%), and its 0/−1 levels 0.13 eV too high (12%). On SiC those of a C adatom over a second-layer C, which may not be the measured centre, were 2.01 eV too high (62%). On the hollow site, which was tried afterwards, its +1/0 level was 0.43 eV too low (13%), and its 0/−1 level 0.92 eV too high (28%). Against 46 measured levels of main-group defects in bulk crystals, placed in the middle of such stacks' channels, HSE06 gave a value for 43, and was 0.13 eV off on average (7% of the gap). That missed our marks, but beat predicting no change between like cases. Against 24 measured levels of transition metals placed likewise, HSE06 was 0.18 eV off on average (13% of the gap). That passed our check. Against 9 measured levels in insulators, which are less surely assigned, HSE06 gave a value for 7, and was 0.54 eV off on average (8% of the insulator's calculated gap), mostly too low. That missed our marks, but beat predicting no change between like cases. Against 36 measured valence offsets at insulators, HSE06 was 0.73 eV off on average (36% of their size), mostly too low. That missed our marks, but beat predicting no change between like cases. HSE06's isotropic hyperfine couplings were a median of 22% from 9 measured ones. That missed our marks, but beat predicting no change between like cases. For Si₃N₄ on the polar faces of GaN, the HSE06 barrier for holes from amorphous Si₃N₄ into GaN, at its (0001) face, is 0.10 eV (23%) over the median of 4 laboratories' measurements, which span 1.6 eV. For Si₃N₄ on the polar faces of GaN, the HSE06 barrier for holes from GaN into amorphous Si₃N₄, at its (000-1) face, is 0.51 eV (11% of the latter layer's calculated gap) under the median of 2 laboratories' measurements. At the nitride's K centre (a dangling bond on Si with three N behind it), HSE06 had the neutral's spin on that Si, as measured, at 6 of 6 sites, and the measured negative U at 2 of 6 sites (with no value at 1). The mean of its two levels was 1.22 eV too low (27% of the gap). This is no independent check. "], "members": [{"member": "F", "note": "At mid-gap HSE06 has the charge −1 when bare, and −1 with the passivant. The stack was built round an H atom at this site, so a larger passivant may have less room than one that was there as the insulator grew. In HSE06's charge −1 the passivant has left the defect's own atoms, and bonds to Ga137. In HSE06's charge −2 the passivant has left the defect's own atoms, and bonds to Ga137. With the passivant: In HSE06's charge −1 and −2 every held start rebonded, so that the defect left the site at which it was made, or spread into the glass. A level to a charge that stayed includes that rearrangement, which needn't be undone when the carrier returns. With the passivant: In r²SCAN charge 0 lies 0.74 eV lower, by its relaxation alone, once the defect has moved to a site nearby, which isn't counted here. With the passivant: In HSE06's charge 0, −1 and −2 one of the stack's own H atoms has left its bond (N185–H186), which makes another defect. Its energy and levels include that reaction. ", "r²SCAN": -1.68}, {"member": "H", "note": "At mid-gap HSE06 has the charge −1 when bare, and 0 with the passivant. At the valence edge the capped site is only metastable, as HSE06 puts it 2.83 eV over the bare defect and a separate proton. The energies given are the capped site's, and no form with the H as a proton beside the bare defect is counted.", "HSE06": -1.87, "HISS": -1.96, "r²SCAN": -1.66}, {"member": "O in place of the N", "note": "At mid-gap HSE06 has the charge −1 when bare, and 0 with the passivant.", "HSE06": -3.98, "HISS": -4.12, "r²SCAN": -3.85}], "agreement": {"margin": 0.05, "all methods": {"on_each_member's_sign": {"agree": 2, "disagree": 0}, "on_each_pair's_order": {"agree": 1, "disagree": 0}}, "HSE06 against r²SCAN": {"on_each_member's_sign": {"agree": 2, "disagree": 0}, "on_each_pair's_order": {"agree": 1, "disagree": 0}, "mean_difference": -0.17, "mean_absolute_difference_as_percent_of_the_mean_size": 6.2, "mean_absolute_difference_in_changes_between_members_as_percent_of_their_mean_size": 3.7}, "HISS against r²SCAN": {"on_each_member's_sign": {"agree": 2, "disagree": 0}, "on_each_pair's_order": {"agree": 1, "disagree": 0}, "mean_difference": -0.285, "mean_absolute_difference_as_percent_of_the_mean_size": 10.3, "mean_absolute_difference_in_changes_between_members_as_percent_of_their_mean_size": 1.4}}}]}